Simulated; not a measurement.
{"formula": "Ca2SiSe4", "space_group": "Pnma", "property": "point defect", "of": {"defect": "interstitial Se"}, "method": {"name": "HSE06 supercell at one k-point, with the atoms held where r²SCAN+rVV10 left them after a search in PBEsol, and corrected for its size", "program": "VASP 6.6.1, with our DFT code for the band gap and the permittivities, and pydefect 0.10.1 for the correction"}, "notes": ["Charges from +2 to −2 were calculated, in a supercell of 56 atoms whose images lie 10.7 Å apart. There, at one mean-value k-point, away from Γ, VASP relaxed 16 defect structures with PBEsol, and then, with r²SCAN+rVV10, the best at each charge that the defect held. A relaxation stops, often at its first step in the second functional, once it is predicted to gain under 4 meV more in the first or 8 meV in the second, and that gain is counted. One that runs out of steps may have up to 50 meV left. The size correction (after Kumagai and Oba) uses a static permittivity of 7.8 to 8.6 by axis.", "Each charge's spin was chosen at a k-point that splits degenerate levels, and in PBEsol unless another came close there, so a higher one may be the true one. Only its likeliest places were calculated, so a lower one may have been missed. Only the nearest neighbours are listed, so longer bonds may be left out.", "The remaining notes are on the crystal's structure and ground state.", "The gap in r²SCAN+rVV10 is typically 20 to 30% too narrow, by our tests."], "caution": "Some of these results are doubtful; see the notes after them.", "structure": {"cell": {"a": 14.038, "b": 8.527, "c": 6.521}, "sites": [["Ca", "4a", 0, 0, 0], ["Ca", "4c", 0.2275, 0.25, 0.4767], ["Si", "4c", 0.4074, 0.25, 0.9005], ["Se", "4c", 0.0586, 0.25, 0.7297], ["Se", "4c", 0.4085, 0.25, 0.2464], ["Se", "8d", 0.1702, 0.5399, 0.2606]], "relaxed_in": "r²SCAN+rVV10", "starting_structure": "a calculated one from the Materials Project"}, "values": {"host_band_gap_eV": 3.46, "stable_charges": [2, 1, 0, -2], "transition_levels": [{"charges": "+2/+1", "above_valence_band_eV": 0.52, "below_conduction_band_eV": 2.93}, {"charges": "+1/0", "above_valence_band_eV": 0.58, "below_conduction_band_eV": 2.87}, {"charges": "0/-2", "above_valence_band_eV": 2.35, "below_conduction_band_eV": 1.1}]}, "ground_state": {"method": "r²SCAN+rVV10", "program": "our DFT code", "energy_above_hull_meV_per_atom": 8, "magnetic_order": "none"}, "notes_on_the_results": {"notes": ["VASP then ran HSE06 on five of the defect's structures and on the perfect cell, with the atoms held. Those are the states that were stable in r²SCAN or might become so, and the hybrid hasn't tested any other charge. The valence-band top is the perfect cell's highest level, moved by r²SCAN's step from its k-point to the true top, and the gap of 3.5 eV is HSE06's by our DFT code.", "As the Fermi level rises through the gap, the defect's charge goes from +2 to +1, then 0, then −2. (+2/+1) lies 0.52 eV above the valence-band top and 2.93 eV below the conduction-band bottom. (+1/0) lies 0.58 eV above the valence-band top and 2.87 eV below the conduction-band bottom. (0/−2) lies 2.35 eV above the valence-band top and 1.10 eV below the conduction-band bottom. It takes more than one electron at once (negative U), and there the charge −1 lies 0.18 eV higher.", "Counting from the valence-band top, the study from r²SCAN+rVV10's energies, in the same gap, has (+2/+1) at 0.34 eV; (+1/0) at 0.64 eV; (0/−2) at 2.25 eV.", "At a charge of −2, it has 4 Ca at 2.84 to 3.10 Å, 1 Si at 2.87 Å and 5 Se at 3.08 to 3.40 Å. At a charge of 0, it has 1 Se at 2.37 Å and 2 Ca at 2.80 to 2.89 Å, and one Se atom has moved 0.9 Å away from it. At a charge of +1, with one unpaired electron and 52% of the atoms' spin on one Se, it has 1 Se at 2.33 Å, and one Se atom has moved 0.9 Å away from it. At a charge of +2, it has 2 Se at 2.39 to 2.42 Å, and 2 Se atoms have moved 0.6 to 0.8 Å off their sites.", "The charge +1 is stable by only 0.03 eV, which is within this method's error, so it may not be stable at all. HSE06 often makes so wide a gap too narrow, by a few tenths of an eV or, in the widest, by over 2 eV, so levels may lie further from one edge or both than is given, and one just inside the true gap may be missed.", "The remaining notes are on the crystal's structure and ground state.", "Learned potentials relaxed some other structures of this formula and put them higher, and DFT didn't calculate them, so one may still be lower."], "on_the_method": {"known_error": "This sort of defect wasn't checked systematically, but donors' levels deeper than 0.1 eV were 0.3 eV from measured ones on average, and anion vacancies' 0.5 eV."}}, "run_times": {"this_property": ["Our DFT code, r²SCAN single point (28 atoms, 12 k-points): 21 s on 4 vCPUs (AMD EPYC).", "Our DFT code, r²SCAN single point (28 atoms, 48 k-points): 18 s on 16 vCPUs (AMD EPYC).", "Our DFT code, r²SCAN single point with band energies, 3 runs (28 atoms, 12 k-points): from 12 s (bands at 12 k-points) to 42 s (bands at 80 k-points) on 16 vCPUs (AMD EPYC), summing to 78 s.", "Our DFT code, HSE06 single point with band energies (28 atoms, 18 k-points, bands at 3 k-points): 4.7 min on 32 vCPUs (AMD EPYC).", "Our DFT code, r²SCAN single point with band energies (28 atoms, 30 k-points, bands at 4 k-points): 15 s on 16 vCPUs (AMD EPYC).", "Our DFT code, r²SCAN DFPT Γ-point phonons, permittivity and Born charges with their ground state (28 atoms, 24 k-points, further k-points of its own for the field's response): 3.1 min on 16 vCPUs (AMD EPYC).", "pydefect, finite-size charge corrections, 19 runs: 3 s each on 4 vCPUs (AMD EPYC), summing to 57 s.", "Its runs, timed or not, include those on the perfect crystal, and the semilocal search for the defect's structures."]}}